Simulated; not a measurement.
{"formula": "Sb2Se3", "space_group": "Pnma", "property": "sound speeds, the Debye temperature, and rough estimates of the thermal conductivity", "method": {"name": "Christoffel's equation for sound, starting from the crystal as relaxed in PBE", "program": "dft", "in_general": "The elastic constants, from strained cells in the ground state's own method, give the speeds and the Debye temperature. Cahill's model gives the conductivity of a glass, and Slack's formula a rough one for the crystal, with no scattering calculated and the anharmonicity guessed from Poisson's ratio. In our test on 51 measured crystals, with r²SCAN's elastic constants, Slack's was typically off by a factor of 2.6, either way. The ground state's own program gives the stresses. Our own scripts fit the elastic constants to them, and apply the published formulas."}, "caution": "Some of these results are doubtful; see the notes after them.", "values": {"longitudinal_sound_speed_of_a_polycrystal_in_km/s": null, "shear_sound_speed_of_a_polycrystal_in_km/s": null, "Debye_mean_of_the_sound_speeds_in_km/s": null, "highest_sound_speed_in_any_direction_in_km/s": null, "lowest_sound_speed_in_any_direction_in_km/s": null, "acoustic_impedance_of_a_polycrystal_in_MRayl": null, "Debye_temperature_from_the_elastic_constants_in_K": null, "least_lattice_thermal_conductivity_at_300_K_by_Cahill's_model_in_W/(m_K)": null, "lattice_thermal_conductivity_at_300_K_by_Slack's_formula_in_W/(m_K)": null}, "structure": {"cell": {"a": 12.853, "b": 4.031, "c": 11.551}, "sites": [["Sb", "4c", 0.0362, 0.25, 0.1679], ["Sb", "4c", 0.363, 0.25, 0.9631], ["Se", "4c", 0.0473, 0.25, 0.6327], ["Se", "4c", 0.2039, 0.25, 0.3092], ["Se", "4c", 0.3726, 0.25, 0.5476]], "relaxed_in": "PBE", "starting_structure": "a measured one from the Crystallography Open Database"}, "notes_on_the_results": {"notes": ["Sound, from the elastic constants by the DFT code's PBE: there are no speeds to give.", "Elastic constants in GPa (atoms relaxed under strains of about 1%, x along a and y in the plane of a and b): C₁₁ = 10.1, C₁₂ = 7.4, C₁₃ = 9.6, C₂₂ = 66.9, C₂₃ = 15.4, C₃₃ = 33.6, C₄₄ = 16.7, C₅₅ = 11.0, C₆₆ = −1.5.", "The crystal is mechanically unstable, and has no moduli: the strain ε₆ lowers its energy. That strain's stiffness is so near zero that a small error could reverse this."]}, "run_times": {"this_calculation": ["PBE relaxation in a fixed cell for the elastic constants, 7 runs (20 atoms, 90 k-points): from 97 s (5 steps) to 3.8 min (6 steps) on 16 vCPUs (Intel Xeon), summing to 18 min.", "PBE single point for the elastic constants (20 atoms, 90 k-points): 77 s on 4 vCPUs (Intel Xeon).", "Together these used 5.0 vCPU-hours."]}}